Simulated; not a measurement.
{"formula": "Ni21B6Sb2", "space_group": "Fm-3m", "property": "optical response and colour of a metal", "method": {"name": "r²SCAN", "program": "dft", "known_error": "In our tests on 21 metals, its reflectance near 633 nm missed the measured one by 4 percentage points in the median, but by 19 to 28 in copper, TiN and AuAl₂, and in an earlier test by 38 in VN."}, "notes": ["The spectrum is that of independent particles, without local fields or spin–orbit coupling. The free electrons' damping isn't calculated, but taken as 0.1 eV. The transitions between bands are smeared by 0.1 eV, and their lifetimes, which would smooth peaks and dips, are left out.", "A reflectance is a flat surface's at normal incidence, and the colour is that of its mirror reflection in daylight. They and ε are means over polarisations. The film is free-standing and has that mean ε, and the sunlight is AM1.5G. The sphere is far smaller than the wavelength, and a value for a range is a mean over photon energy. The dip is the lowest clear local minimum from 390 to 750 nm, and its place is only rough.", "These are the figures of the magnetic order that is given, and can change much with that order. The plasma energy and colour can be far off if the moments are false.", "The lowest plasmon is taken as the first energy at which ε₁ rises through zero with an ε₂ under 2, or under 5 if that zero is sharp. The strongest peak of energy loss can lie far higher. Over 8 eV ε₁ often grazes zero, so the plasmon can be many eV wide, and another zero could have counted. Its energy hasn't been tested against measurement.", "The remaining notes are on the crystal's structure and ground state.", "r²SCAN can give a metal moments that are too large, or that the real one lacks, and can choose the wrong order."], "structure": {"cell": {"a": 10.492}, "sites": [["Ni", "4a", 0, 0, 0], ["Ni", "32f", 0.3843, 0.3843, 0.3843], ["Ni", "48h", 0, 0.168, 0.168], ["B", "24e", 0.272, 0, 0], ["Sb", "8c", 0.25, 0.25, 0.25]], "relaxed_in": "r²SCAN", "starting_structure": "a measured one from the Crystallography Open Database"}, "values": {"unscreened_plasma_energy_of_free_electrons_eV": 2.42, "lowest_plasmon_eV": 18.08, "interband_onset_eV": null, "reflectance_percent": {"450 nm": 46, "550 nm": 50, "633 nm": 57, "650 nm": 58}, "permittivity_at_633_nm": {"ε1": -4.1, "ε2": 18}, "dip_in_reflectance": {"wavelength_nm": 480, "reflectance_percent": 44}, "interband_ε2": {"0.5 eV": 99, "0.75 eV": 59, "1 eV": 38, "1.25 eV": 25, "1.5 eV": 22, "2 eV": 17, "3 eV": 14, "5 eV": 7.3}, "plasmonic_quality_−ε1/ε2_at_633_nm": 0.23, "colour_CIELAB": {"L*": 76, "a*": 4, "b*": 5, "C*": 7}, "sunlight_absorbed_by_an_opaque_piece_percent": 41, "daylight_through_a_10_nm_film_percent": 30, "absorption_of_a_small_sphere_in_water_um2_per_um3": {"400 to 700 nm": 17, "700 to 1350 nm": 5.6}, "mean_interband_ε2_from_800_to_2500_nm": 44}, "ground_state": {"method": "r²SCAN", "program": "dft", "energy_above_hull_meV_per_atom": 0, "magnetic_order": "ferromagnetic"}, "notes_on_the_results": {"notes": ["The DFT code found the electrons' ground state again for the spectrum, with its own PAW datasets, at the structure that an earlier build had relaxed. The spectrum's ε₁ includes, at each photon energy, the part from the empty bands above those that are summed, and from the atoms' cores where their datasets allow that.", "The mean ε₁ first rises through zero at 2.42 eV, but with an ε₂ of 13 that is too damped to count as a plasmon. The lowest zero that is sharp, or has little loss, is the plasmon at 18.08 eV.", "Up to 8 eV, the mean ε₂ of the transitions between bands has a local peak of 10 at 5.6 eV. It is already over 1 at 0.3 eV, the lowest energy that is looked at, so no onset is given. A clear window, in which it stays under 1 just above the plasmon, is looked for only where the plasmon lies under 5 eV.", "Between 0.5 and 5 eV, a small sphere of it in water absorbs with its most prominent peak at 4.48 eV, where its cross-section for each volume is 56 μm² per μm³ and ε is −0.56 + 7.3i. The sphere's plasmon needs ε₁ near −3.5 and a small ε₂.", "ε₁ only grazes zero at the plasmon of 18.08 eV, so a small change in ε₁ would remove that crossing. At energies just above the plasmon it stays under 0.02, and it turns negative again at 18.46 eV. Its widest positive stretch after that is from 20.71 eV to the spectrum's end, at 24.00 eV."]}, "run_times": {"this_property": ["r²SCAN single point with independent-particle optics (29 atoms, 8×8×8 k-mesh, 204 empty bands, k·p interpolation between the k-points, spin-polarised): 2.0 min on 16 vCPUs (Intel Xeon)."]}}